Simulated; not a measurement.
{"formula": "Hf2CoCuGe2", "space_group": "P3m1", "property": "orbital make-up of the electronic states", "method": {"name": "r²SCAN, with Löwdin's projections of the states", "program": "our DFT code", "known_error": "In our tests on 61 crystals, our DFT code and VASP agreed within 0.05 eV on a centre and 1 point on a share nine times in ten, but another choice of orbitals often changes a share by 10 to 60% of itself, and typically moves a centre by 0.1 eV, or by 0.3 for an early metal's d and 0.7 for a metal's p."}, "notes": ["Our DFT code projects the states on free atoms' orbitals, made orthogonal by Löwdin's method, and our own script averages over energy, so counts and shares are approximate.", "A shell's centre is the mean energy of the middle 80% of its filled states, over all its element's atoms, and its marks are the means around their 10% and 90% points. Its count includes its share of the bonds, so a formally empty shell has one too.", "Energies are from the Fermi level, and states are counted down to −12 eV, or −17 for Hf 5d, Ge 4s and Ge 4p. A shell may have gaps between its marks, so its centre is a mean and needn't be a level. Weight in a distant band can pull a mark far out, and the centre too.", "Densities of states are of both spins, and are converged to about 5%, except beside narrow peaks and in dips. Those at the Fermi level are averaged over about 0.1 eV, so beside a steep edge they take in its tail.", "The rest of the states lies in shells that aren't named, such as most elements' outer s, or in no orbital, as between the atoms. Most metals' empty p shells aren't projected on, so their neighbours' counts and shares take in part of that weight.", "These states are calculated without spin–orbit coupling, which would split Hf 5d.", "The remaining notes are on the crystal's structure and ground state.", "r²SCAN puts the magnetic metals Cr, Fe and Co too low in energy beside many of their compounds, so one that has been made can seem unstable, most of all where that element is among its competing phases."], "caution": "Some of these results are doubtful; see the notes after them.", "structure": {"cell": {"a": 4.09, "c": 6.483}, "sites": [["Hf", "1a", 0, 0, 0], ["Hf", "1a", 0, 0, 0.4819], ["Co", "1b", "1/3", "2/3", 0.1553], ["Cu", "1c", "2/3", "1/3", 0.6715], ["Ge", "1b", "1/3", "2/3", 0.7639], ["Ge", "1c", "2/3", "1/3", 0.2512]], "relaxed_in": "r²SCAN", "starting_structure": "a calculated one, made by putting other elements into a structure from the Materials Project or the Crystallography Open Database and relaxing it with the learned potential PET-OMat"}, "values": {"filled_shells": {"Hf 5d": {"electrons_per_atom": 3.2, "centre_eV": -3.25, "lower_mark_eV": -7.8, "upper_mark_eV": -1.1}, "Co 3d": {"electrons_per_atom": 8.0, "centre_eV": -2.15, "lower_mark_eV": -3.9, "upper_mark_eV": -1.2}, "Cu 3d": {"electrons_per_atom": 9.7, "centre_eV": -4.41, "lower_mark_eV": -5.3, "upper_mark_eV": -3.1}, "Ge 4s": {"electrons_per_atom": 1.3, "centre_eV": -10.07, "lower_mark_eV": -11.3, "upper_mark_eV": -6.3}, "Ge 4p": {"electrons_per_atom": 3.2, "centre_eV": -4.06, "lower_mark_eV": -6.4, "upper_mark_eV": -1.6}}, "states_at_the_fermi_level_per_eV_per_atom": 0.11, "mean_states_per_eV_per_atom_in_ranges_from_the_fermi_level": {"−1.5 to 0 eV": 0.44, "−0.3 to 0 eV": 0.039, "0 to 0.3 eV": 0.54, "0 to 1.5 eV": 0.52}, "shares_at_the_fermi_level_percent": {"Hf 5d": 41, "Co 3d": 40, "Ge 4p": 10, "Cu 3d": 3, "Ge 4s": 1, "the rest": 5}, "states_at_the_fermi_level_per_eV_per_atom_of_its_element": {"Hf 5d": 0.14, "Co 3d": 0.27, "Cu 3d": 0.019, "Ge 4s": 0.003, "Ge 4p": 0.035}}, "ground_state": {"method": "r²SCAN", "program": "our DFT code", "energy_above_hull_meV_per_atom": 13, "magnetic_order": "none"}, "notes_on_the_results": {"notes": ["Averaged over about 0.1 eV, the curve that gives the ranges' means has 0.227 at its own Fermi level, so the figures at the Fermi level depend much on how the states are smeared and sampled.", "Within 1.5 eV of the Fermi level the density of states, per eV and atom and averaged over about 0.1 eV, is highest (1.23) at −1.45 eV. It stays above half of that from −2.93 to −1.02 eV, which reaches beyond those 1.5 eV. Within 1.5 eV of the Fermi level it is lowest (0.031) at −0.20 eV."]}, "run_times": {"this_property": ["Our DFT code, r²SCAN single point with density of states (6 atoms, 600 k-points, 3,610-point k-mesh for the density of states): 26 s on 16 vCPUs (AMD EPYC)."]}}